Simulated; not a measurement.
{"formula": "U2PuO6", "space_group": "Immm", "property": "Bader charges", "method": {"name": "r²SCAN+U (U = 1 eV on uranium and 1 eV on Pu), with Bader's analysis of the density", "program": "our DFT code", "known_error": "In our tests on over 100 crystals, our DFT code's and VASP's mean charges of an element differed by 0.01 e in the median, and by about 0.3 e at most, in perchlorates, where our DFT code's match a calculation with all the electrons."}, "notes": ["A Bader charge is not an oxidation state: in a salt it's usually smaller, and in an alloy it also counts how the atoms share the space.", "Our own script averages the atoms' charges, and gives any maximum of the density on a bond between two like atoms of a non-metal or metalloid to those atoms.", "The values leave out spin–orbit coupling.", "The remaining notes are on the crystal's structure and ground state.", "The ground state's moments on uranium and plutonium are the spins alone, without the orbital moments that spin–orbit coupling brings. The real moments on uranium and plutonium, and their order, may be quite different, or they may vanish.", "In our tests on UO₂, CeO₂ and CeF₃, the gap in r²SCAN+U was about 1 to 3 eV too narrow (against the measured gaps in Chen and Kaltsoyannis, J. Phys. Chem. C 126, 11426, 2022; Lukens et al., Chemical Science, 2023; and Itoh et al., Journal of Luminescence, 2009).", "r²SCAN+U can choose the wrong magnetic order, or give one to a crystal that really has none."], "caution": "The crystal's structure or ground state is in some doubt; see the notes after the results.", "values": {"mean_charges_e": {"U": 2.65, "Pu": 2.47, "O": -1.3}, "mean_basin_volumes_Å3": {"U": 16.0, "Pu": 15.5, "O": 12.4}}, "structure": {"cell": {"a": 3.799, "b": 5.47, "c": 11.708}, "sites": [["U", "4i", 0, 0, 0.3347], ["Pu", "2a", 0, 0, 0], ["O", "4h", 0, 0.253, 0.5], ["O", "8l", 0, 0.253, 0.1659]], "relaxed_in": "r²SCAN+U (U = 1 eV on uranium and 1 eV on Pu)", "starting_structure": "a calculated one from the Alexandria database"}, "ground_state": {"method": "r²SCAN+U", "program": "our DFT code", "energy_above_hull_meV_per_atom": 6, "magnetic_order": "antiferromagnetic"}, "notes_on_the_results": {"notes": ["The remaining notes are on the crystal's structure and ground state.", "An order of the f orbitals strains the crystal by up to 0.3% and shifts atoms by up to 0.03 Å, which is averaged out in the structure that is given."]}, "run_times": {"this_property": ["Our DFT code, r²SCAN+U single point with Bader charges (18 atoms, 240 k-points, spin-polarised): 74 s on 16 vCPUs (Intel Xeon)."]}}